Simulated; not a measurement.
{"formula": "Ba8Sn2Ge", "space_group": "C2/m", "property": "Mössbauer parameters", "of": {"nucleus": "119Sn"}, "method": {"name": "r²SCAN", "program": "dft", "known_error": "In our tests its isomer shifts missed 27 measured ones by 0.12 mm/s on average, and its splittings were typically a quarter off, and too large for tin(II)."}, "notes": ["The parameters are for atoms at rest. Velocities are for the γ ray of 23.87 keV. The splitting has the sign of eQVzz, for the excited level's tabulated quadrupole moment Q of −132 mb (Stone, IAEA, INDC(NDS)-0833, 2021).", "The hyperfine field rests on the calculated magnetic order, leaves out its orbital and dipolar parts, and isn't given as a value. At Sb in Pd₂MnSb it was 15% too large (Phys. Rev. C 13, OSTI 7362589).", "The isomer shift is against CaSnO₃ or SnO₂, from the density at the nucleus by a straight line that is fitted to the measured shifts of 27 sites. How well it ranks similar crystals hasn't been tested.", "Spin–orbit coupling is left out, which can move the gradients at and beside Sn. In our tests it moved some heavy elements' by next to nothing, and Bi's in Bi₂Se₃ by over half.", "The gradients are those of the magnetic state, whose order, uneven filling of the orbitals or slight distortion can give a site a gradient or an asymmetry that the structure's symmetry forbids."], "caution": "The crystal's structure or ground state is in some doubt; see the notes after the results.", "structure": {"cell": {"a": 22.668, "b": 5.753, "c": 7.992, "beta": 106.1}, "sites": [["Ba", "4i", 0.0897, 0, 0.4334], ["Ba", "4i", 0.1578, 0, 0.9735], ["Ba", "4i", 0.28, 0, 0.6809], ["Ba", "4i", 0.4701, 0, 0.1885], ["Sn", "4i", 0.3204, 0, 0.2787], ["Ge", "2a", 0, 0, 0]], "relaxed_in": "r²SCAN", "starting_structure": "a calculated one from the Alexandria database"}, "values": {"sites": {"Sn": {"isomer_shift_mm_per_s": 1.93, "quadrupole_splitting_mm_per_s": -0.61, "Vzz_1e21_V_per_m2": 6.69, "asymmetry": 0.77, "Vzz_axis": "at 65° to its shortest bond (to Ba)", "contact_hyperfine_field_T": null}}}, "ground_state": {"method": "r²SCAN", "program": "dft", "energy_above_hull_meV_per_atom": 66, "magnetic_order": "ferromagnetic", "kind_of_order_is_decided_in_this_method": false}, "notes_on_the_results": {"notes": ["At Sn the calculation gives a contact hyperfine field of +10.1 T, counted as positive along the crystal's net spin moment.", "By Löwdin's projections, Sn's valence shell holds 1.41 s and 3.21 p electrons, of which the p orbital along the axis of Vzz holds 1.05 electrons, and the two across it 1.08 each on average. These counts move charge from anions to cations, so they compare only between sites with like neighbours, and to about 0.03 electron. In our tests an imbalance of under 0.2 electron followed the gradient poorly. In a few test crystals an s electron was worth about +3.6 mm/s of shift, and a p electron −0.4.", "The remaining notes are on the crystal's structure and ground state.", "The magnetic order is undecided, since the lowest states are too close to rank with confidence. DFT often gives a metal weak moments that the real one lacks, so this one's may not be real."]}, "run_times": {"this_property": ["r²SCAN single point with electric field gradients, 2 runs (11 atoms, spin-polarised): 7.7 min (200 k-points) and 39 min (405 k-points) on 16 vCPUs (AMD EPYC).", "r²SCAN single point, 2 runs (11 atoms, 240 k-points, spin-polarised): 85 s to 6.1 min each on 16 vCPUs (AMD EPYC).", "Together these used 14 vCPU-hours."]}}